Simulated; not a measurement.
{"formula": "YCuGeTe3", "space_group": "Pnma", "property": "Bader charges", "method": {"name": "r²SCAN+rVV10, with Bader's analysis of the density", "program": "our DFT code", "known_error": "In our tests on over 100 crystals, our DFT code's and VASP's mean charges of an element differed by 0.01 e in the median, and by about 0.3 e at most, in perchlorates, where our DFT code's match a calculation with all the electrons."}, "notes": ["Sites are numbered by element in the order of the structure's list, and are given only where an element's atoms differ by 0.05 e or more.", "A Bader charge is not an oxidation state: in a salt it's usually smaller, and in an alloy it also counts how the atoms share the space.", "Our own script averages the atoms' charges, and gives any maximum of the density on a bond between two like atoms of a non-metal or metalloid to those atoms.", "The values leave out spin–orbit coupling.", "The remaining notes are on the crystal's structure and ground state.", "r²SCAN+rVV10 puts Cu's and Ag's filled d levels too high, so such a compound's gap is typically 0.6 to 1.1 eV too narrow, and can close."], "structure": {"cell": {"a": 12.436, "b": 4.313, "c": 12.294}, "sites": [["Y", "4c", 0.0365, 0.25, 0.1914], ["Cu", "4c", 0.2643, 0.25, 0.7881], ["Ge", "4c", 0.2281, 0.25, 0.41], ["Te", "4c", 0.0983, 0.25, 0.9376], ["Te", "4c", 0.2883, 0.25, 0.1827], ["Te", "4c", 0.4532, 0.25, 0.871]], "relaxed_in": "r²SCAN+rVV10", "starting_structure": "a calculated one from the Open Quantum Materials Database"}, "values": {"mean_charges_e": {"Y": 1.82, "Cu": 0.09, "Ge": 0.41, "Te": -0.77}, "charges_of_unlike_sites_e": {"Te1": -0.9, "Te2": -0.66, "Te3": -0.76}, "mean_basin_volumes_Å3": {"Y": 16.8, "Cu": 14.5, "Ge": 22.0, "Te": 37.2}}, "ground_state": {"method": "r²SCAN+rVV10", "program": "our DFT code", "energy_above_hull_meV_per_atom": 128, "magnetic_order": "none"}, "run_times": {"this_property": ["Our DFT code, r²SCAN+rVV10 single point with Bader charges (24 atoms, 81 k-points): 44 s on 16 vCPUs (Intel Xeon)."]}}